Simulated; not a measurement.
{"fragment": "SiH3Cl", "formula": "SiH3Cl", "covered_by": "I*, 10 in the cell, or 6.5 a nm²", "face": "TaSi₂(10-12)", "about": "Part of a network of reactions for the thermal atomic layer deposition of TaSi2 on itself. The slab was cut from the crystal at rev-vdW-DF2's lattice (a = 4.800, c = 6.586 Å), and is 7.6 Å thick, with its lowest 52% of atoms held and Si outermost. In rev-vdW-DF2 it had the lowest surface energy of 24 endings of 6 low-index faces that aren't polar, each in its smallest cell, at chemical potentials midway between those of the film's equilibria with its two neighbouring solids. In rev-vdW-DF2's tests of this slab with Cl, CO and an adatom, a finer k-mesh than the energies' moved an energy of adsorption by up to 0.009 eV (0.6%), a wider cell (where the site was the same) by 0.01 eV (0.7%), and more held layers by 0.06 eV (3.8%), where the percentages are of those energies' mean size.", "method": "Plane-wave PAW DFT in our DFT code. rev-vdW-DF2 made the structures and vibrations, from starts that learned potentials proposed, and r²SCAN+rVV10, optB88-vdW and RPBE are single points on those structures. optB88-vdW is close kin to rev-vdW-DF2, so their agreement shows little. RPBE has no dispersion, so it binds large fragments too weakly, to the slab and to each other. A star marks what is adsorbed. Energies are electronic, with no zero-point energy unless they say so. PET-MAD ran with D3 dispersion. The slab is Ta27Si60, with its lowest 45 atoms held, in a cell of 1.53 nm² by 27.5 Å, with a dipole correction. Its k-mesh is 2×2 shifted for structures and 3×3 shifted for energies, which are extrapolated from a Gaussian smearing of 0.2 eV. Each energy had a search for lower electronic states. rev-vdW-DF2's also tested for a magnet, and the other methods have spin only where it found one. In a bond or a structure the slab's atoms are marked (s) and the layer's (l), and z is from the slab's highest atom under the layer alone. Atoms count as bonded within 1.22 times the sum of their covalent radii plus 0.1 Å, and hollows of different stacking aren't told apart. Wavenumbers are with the slab held still, so by the reduced mass the stretch of a bond to one of its atoms is too low, by up to about half where that atom is much the lighter. The layer is held still too, so the stretch of a heavy atom's bond to one of its light atoms can be several times too low. The layer's copies are spectators, and whatever the equation names is added to them. Every structure has that same count, which stay whole on the slab but are arranged anew, and its energy is taken against the layer alone, as its own search arranged it, which needn't be the lowest way. What is added can squeeze the spectators into the rest of a small cell, which can cost more than on a wide face at this coverage. Only a metal atom that is added, bare or in a complex, may bond to spectators, and not if one of its ligands is their like. Any other bond to one counts as another species, and so as another step. Whether such a layer would form, or last at a process's temperature, isn't tested here.", "the_layer_alone_in_rev-vdW-DF2": {"copies_by_their_bonds": {"I to 1 Si and 1 Ta": 5, "I to 1 Si": 4, "I to 1 Ta": 1}, "it_rebuilds_the_face": "It moves atoms of the slab by up to about 0.8 Å."}, "known_errors": ["Against 9 binding energies of H, O and small molecules on Ru, Rh and Ir, derived from measurements, the mean absolute error was 0.33 eV (29% of the mean size) in rev-vdW-DF2, 0.49 (43%) in r²SCAN+rVV10, 0.33 (29%) in optB88-vdW and 0.29 (25%) in RPBE. In rev-vdW-DF2, all of them were too strong. RPBE's error is mostly that of NH₃ and two alkanes, which it binds too weakly or not at all. In rev-vdW-DF2, 7 differences between them of over 0.2 eV (0.61 on average) were 25% off, and 100% had the right sign. So rev-vdW-DF2 missed our pass mark (0.2 eV and 25%, with differences under 50% off and 85% right in sign). Trends between faces are barely tested. No measured case had a halogen, a precursor or a large ligand, or was on Mo or a compound.", "That check is of clean faces. Among spectators only two values were checked, water's binding among O on Ru and CO's barrier to burning among O on Rh (with 0.44 of a layer, against the measured 0.5), and the mean absolute error was 0.18 eV (20% of the mean size) in rev-vdW-DF2, 0.33 (37%) in r²SCAN+rVV10, 0.18 (21%) in optB88-vdW and 0.27 (30%) in RPBE. These are too few for a pass.", "A lower arrangement may exist. A fragment that is no step's reactant has seldom had such a start.", "Of 161 random states and tops on covered faces, a search twice as long from another seed found one lower by over 0.1 eV for 29 (18%), by 1.12 eV at most, and only a higher one for 25. It found one for 1 of the 2 that had none.", "In 14 random cases with no spin in the narrower cells, VASP's r²SCAN+rVV10 gave the saddles' heights over their two ends within 0.008 eV of this program's on average (1.0% of their mean size), and 0.04 eV at worst."], "search": "The learned potential PET-MAD relaxed 112 starts, and then 96 changes to the lowest. The starts brought the free molecule down onto the layer or into a hole in it, or took its poses from the clean face, so a lower form may lie behind a barrier. Some were set aside, as two spectators came within bonding distance (15 starts); one of the slab's atoms left its site (5 starts); it bonded to a spectator (2 starts); it broke up (1 start). Another learned potential relaxed the lowest again. DFT relaxed 6 of the proposed structures.", "reaction": "SiH3Cl(g) → SiH3Cl*", "its_energy_eV": {"covered": {"rev-vdW-DF2": -0.26, "r²SCAN+rVV10": -0.27, "optB88-vdW": -0.34, "RPBE": 0.11, "range": "0.45 eV, 184% of their mean size (0.08 eV without RPBE)", "signs": "differ, but only by RPBE's"}, "clean": {"rev-vdW-DF2": -0.96, "r²SCAN+rVV10": -1.03, "optB88-vdW": -0.81, "RPBE": -0.19}}, "rise_from_the_clean_face_eV": {"rev-vdW-DF2": 0.71, "r²SCAN+rVV10": 0.76, "optB88-vdW": 0.46, "RPBE": 0.3, "range": "0.46 eV, 83% of their mean size (0.30 eV without RPBE)", "signs": "agree"}, "entrance": {"about": "A rough estimate of what it costs to get through the layer. PET-MAD pressed the molecule through the layer onto the slab and lifted it off in several ways, and DFT relaxed only the highest point of the lowest one or two, with the height of its centre held and springs that keep its bonds from stretching far, which can raise it. A point whose layer then moved by over 0.8 Å is passed over, so the easiest way in may be lower. It lay 1.8 Å from the slab. That is no saddle, it includes any rearranging of the layer, and the factor has no entropy. In rev-vdW-DF2 it takes 1.6 eV/Å to hold it there, so it's on a steep slope, and the top lies elsewhere.", "above_the_free_molecule_eV": {"r²SCAN+rVV10": 1.23, "optB88-vdW": 1.44, "RPBE": 2.62, "signs": "agree"}, "°C": [200, 300, 400], "log10_Boltzmann_factor": {"rev-vdW-DF2": [-13.5, -11.2, -9.5], "r²SCAN+rVV10": [-13.1, -10.8, -9.2], "optB88-vdW": [-15.3, -12.6, -10.8], "RPBE": [-27.9, -23.0, -19.6], "range": [14.8, 12.2, 10.4], "range_without_RPBE": [2.2, 1.8, 1.6]}}, "in_rev-vdW-DF2": {"bonded": "it lies clear of the slab", "bonded_on_the_clean_face": "Si to 1 Si and 2 Ta; H to 1 Ta (×2)", "bonds_to_the_slab_Å": "none, and the nearest contact is 4.94 Å", "own_bonds_Å": {"Si1–H2": 1.49, "Si1–H3": 1.49, "Si1–H4": 1.49, "Si1–Cl5": 2.08}, "bader_charge_e": -0.02, "bader_charges_e": {"Si1": 2.68, "H2": -0.65, "H3": -0.65, "H4": -0.65, "Cl5": -0.77}, "work_function_eV": {"the_layer_alone": 4.92, "with_it": 4.91}, "wavenumbers_cm-1": "16 27 42 44 62 123 510 632 635 908 917 925 2177 2190 2199", "to_the_nearest_spectators_Å": ["H3–I(l) 3.33", "Cl5–I(l) 3.91", "Si1–I(l) 3.98"], "structure_Å": "Si1 0.00 0.00 5.14; H2 -0.63 -1.34 5.03; H3 -0.45 0.89 4.04; H4 -0.29 0.61 6.47; Cl5 2.06 -0.24 4.98; I(l) -0.58 3.82 2.47; I(l) 2.23 1.23 1.36; I(l) -0.35 -1.64 1.53"}, "notes": ["SiH3Cl* is bound differently on the clean face (Si to 1 Si and 2 Ta; H to 1 Ta (×2)), so the two faces' values are of unlike states."], "doubts": ["Some of these results are doubtful; see the notes after them."], "notes_on_the_results": {"doubts": ["SiH3Cl*, with the layer, moves an atom of the slab by about 0.81 Å, so it doesn't simply lie on the face as that was cut.", "In rev-vdW-DF2 4 of 6 starts of SiH3Cl* didn't stay as they were. The lowest of those bonded to a spectator, or changed or pushed off one, 0.07 eV below the given state, which may be short-lived.", "On PET-MAD 7 of 40 starts of SiH3Cl* on the clean face broke up, so it may split as it lands. Its state is only the lowest that stayed whole."]}, "run_times": ["a search for a fragment's layers with the learned potential PET-MAD (103 atoms): 1,424 s on 16 vCPUs (AMD EPYC).", "anneals by molecular dynamics, and relaxations with a learned potential, and not DFT (97 atoms): 120 s on one shared H100.", "relaxations with a learned potential, and not DFT, 2 runs (97 to 102 atoms): 1 s each on one shared H100.", "rev-vdW-DF2 relaxation of a slab in our DFT code, 10 runs (97 to 102 atoms): 125 to 1,071 s each on 16 vCPUs (AMD EPYC, Intel Xeon).", "rev-vdW-DF2 single point on a slab in our DFT code, with a search for lower electronic states, 5 runs (97 to 102 atoms): 62 to 609 s each on 16 vCPUs (AMD EPYC, Intel Xeon).", "a search for a fragment's poses with the learned potential PET-MAD (92 atoms): 499 s on 16 vCPUs (AMD EPYC).", "a search for a fragment's poses among spectators with the learned potential PET-MAD (102 atoms): 1,123 s on 16 vCPUs (AMD EPYC).", "r²SCAN+rVV10 single point on a slab in our DFT code, with a search for lower electronic states, 3 runs (97 to 102 atoms): 235 to 335 s each on 16 vCPUs (AMD EPYC).", "optB88-vdW single point on a slab in our DFT code, with a search for lower electronic states, 3 runs (97 to 102 atoms): 80 to 177 s each on 16 vCPUs (AMD EPYC, Intel Xeon).", "RPBE single point on a slab in our DFT code, with a search for lower electronic states, 3 runs (97 to 102 atoms): 66 to 93 s each on 16 vCPUs (AMD EPYC).", "rev-vdW-DF2 force constants of an adsorbate by finite differences in our DFT code (102 atoms): 1,547 s on 16 vCPUs (Intel Xeon).", "rev-vdW-DF2 relaxation with a molecule's height held in our DFT code, with the learned potential PET-MAD choosing the steps, 2 runs (102 atoms): 115 to 374 s each on 16 vCPUs (AMD EPYC)."]}